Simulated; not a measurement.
{"material": "amorphous Y₀.₆Ge₀.₄O₁.₇ on 4H-SiC", "family": "amorphous insulators on GaN and silicon carbide", "design": {"channel": "4H-SiC", "host": "Y", "guest": "Ge", "share": 0.4, "nitrogen": 0}, "what": "one periodic stack of amorphous Y₀.₆Ge₀.₄O₁.₇ and 4H-SiC(0001), with two interfaces", "formula": "Y22C120Ge15H24O75Si120", "method": "Quenched from the melt with the learned potential PET-MAD, and partly relaxed in r²SCAN with the channel's inner planes held. The barriers use this stack's line-up, HSE06 edges for the channel, and dielectric-dependent PBE0 edges for the vibrating glass. The channel is two mirrored halves, whose backs are capped with hydrogen and face each other across a gap.", "check_against_measurements": {"summary": "Barriers for holes were compared with 18 photoemission values from three groups, mostly of simple oxides on GaN. A change of insulator within one group's values was 0.63 eV off, against 1.03 eV for predicting no change, but among the metal oxides alone it was hardly better than predicting no change. Barriers for electrons failed the same check (1.6 eV off, no better than no change), and oxynitrides, the interface's own dipole and the other properties are unchecked.", "properties": {"barrier for holes": {"bar": "missed, with an error in a change of 0.63 eV, where 0.5 was allowed and predicting no change gives 1.03", "least_change_taken_as_resolved": "0.65 eV"}}, "failed": {"barrier for electrons": "an error in a change of 1.63 eV, against a bar of 0.50 and 1.60 for predicting no change"}}, "known_limit": "Against 12 measured cases on GaN and SiC, ten of this method's conduction edges were within about 0.8 eV, as often high as low. MgO's was about 3 eV too low, and that of an oxide of Al and Ti 1.5 eV too high. So a change in the barrier for electrons between insulators was no better than predicting none.", "caveats": ["By our own rule, a cell is partly crystallised if its cations' strongest Bragg peak is over half a perfect crystal's. Glassy ones have 0.15 to 0.4 of it, and some lie between.", "The hybrid's gaps of these glasses can miss those of real films by about 2 eV either way. Silica's is 9.9 eV against a measured 8.9 (Afanas'ev and Stesmans, 2000), and MgO's barriers on GaN are 2.3 eV for holes and 0.1 for electrons, against a measured 1.2 and 2.8 (Supardan and colleagues, 2019)."], "quench_ps": 14.1, "partly_crystallised": false, "strongest_bragg_peak_of_the_cations": 0.289, "barriers_ev": {"electrons": null, "holes": null}, "r2scan_gap_at_one_k_point_ev": 0.095, "largest_force_left_ev_angstrom": 0.1, "structure_from_learned_potential": {"lattice_angstrom": [[9.228, 5.328, 0.0], [-9.228, 5.328, 0.0], [0.0, 0.0, 45.141]], "sites_fractional": [["Si", 0.9978, 0.5011, 0.6089], ["Si", 0.1674, 0.8396, 0.6073], ["Si", 0.0035, 0.0062, 0.6072], ["Si", 0.1667, 0.3379, 0.6079], ["Si", 0.3389, 0.6775, 0.6079], ["Si", 0.3313, 0.1707, 0.6074], ["Si", 0.4974, 0.5041, 0.608], ["Si", 0.6677, 0.8368, 0.6082], ["Si", 0.5037, 0.0058, 0.6091], ["Si", 0.6665, 0.3346, 0.6084], ["Si", 0.8318, 0.6708, 0.609], ["Si", 0.8344, 0.1665, 0.6065], ["C", 0.1657, 0.67, 0.5945], ["C", 0.3349, 0.0043, 0.5936], ["C", 0.1675, 0.1717, 0.5926], ["C", 0.333, 0.5062, 0.5932], ["C", 0.5033, 0.84, 0.5931], ["C", 0.4999, 0.3358, 0.5938], ["C", 0.6662, 0.6689, 0.5935], ["C", 0.8357, 0.001, 0.5927], ["C", 0.6678, 0.17, 0.5932], ["C", 0.8331, 0.5031, 0.5942], ["C", 0.9999, 0.8365, 0.5933], ["C", 1.0, 0.3373, 0.5931], ["Si", 0.1662, 0.6669, 0.5522], ["Si", 0.3338, 0.0007, 0.5519], ["Si", 0.1667, 0.1676, 0.5514], ["Si", 0.3334, 0.5013, 0.5519], ["Si", 0.5007, 0.8345, 0.5519], ["Si", 0.4999, 0.3336, 0.552], ["Si", 0.6666, 0.667, 0.5521], ["Si", 0.8337, 0.9998, 0.5515], ["Si", 0.6665, 0.1671, 0.5518], ["Si", 0.8333, 0.5004, 0.5522], ["Si", 0.9996, 0.8336, 0.5518], ["Si", 0.0001, 0.3344, 0.5518], ["C", 0.1667, 0.5, 0.5375], ["C", 0.3333, 0.8333, 0.5375], ["C", 0.1667, 1.0, 0.5375], ["C", 0.3333, 0.3333, 0.5375], ["C", 0.5, 0.6667, 0.5375], ["C", 0.5, 0.1667, 0.5375], ["C", 0.6667, 0.5, 0.5375], ["C", 0.8333, 0.8333, 0.5375], ["C", 0.6667, 1.0, 0.5375], ["C", 0.8333, 0.3333, 0.5375], ["C", 0.0, 0.6667, 0.5375], ["C", 0.0, 0.1667, 0.5375], ["Si", 0.1667, 0.5, 0.4955], ["Si", 0.3333, 0.8333, 0.4955], ["Si", 0.1667, 1.0, 0.4955], ["Si", 0.3333, 0.3333, 0.4955], ["Si", 0.5, 0.6667, 0.4955], ["Si", 0.5, 0.1667, 0.4955], ["Si", 0.6667, 0.5, 0.4955], ["Si", 0.8333, 0.8333, 0.4955], ["Si", 0.6667, 1.0, 0.4955], ["Si", 0.8333, 0.3333, 0.4955], ["Si", 0.0, 0.6667, 0.4955], ["Si", 0.0, 0.1667, 0.4955], ["C", 0.1667, 0.6667, 0.4816], ["C", 0.3333, 0.0, 0.4816], ["C", 0.1667, 0.1667, 0.4816], ["C", 0.3333, 0.5, 0.4816], ["C", 0.5, 0.8333, 0.4816], ["C", 0.5, 0.3333, 0.4816], ["C", 0.6667, 0.6667, 0.4816], ["C", 0.8333, 0.0, 0.4816], ["C", 0.6667, 0.1667, 0.4816], ["C", 0.8333, 0.5, 0.4816], ["C", 0.0, 0.8333, 0.4816], ["C", 0.0, 0.3333, 0.4816], ["Si", 0.1667, 0.6667, 0.4397], ["Si", 0.3333, 0.0, 0.4397], ["Si", 0.1667, 0.1667, 0.4397], ["Si", 0.3333, 0.5, 0.4397], ["Si", 0.5, 0.8333, 0.4397], ["Si", 0.5, 0.3333, 0.4397], ["Si", 0.6667, 0.6667, 0.4397], ["Si", 0.8333, 0.0, 0.4397], ["Si", 0.6667, 0.1667, 0.4397], ["Si", 0.8333, 0.5, 0.4397], ["Si", 0.0, 0.8333, 0.4397], ["Si", 0.0, 0.3333, 0.4397], ["C", 1.0, 0.5, 0.4259], ["C", 0.1667, 0.8333, 0.4259], ["C", 0.0, 0.0, 0.4259], ["C", 0.1667, 0.3333, 0.4259], ["C", 0.3333, 0.6667, 0.4259], ["C", 0.3333, 0.1667, 0.4259], ["C", 0.5, 0.5, 0.4259], ["C", 0.6667, 0.8333, 0.4259], ["C", 0.5, 1.0, 0.4259], ["C", 0.6667, 0.3333, 0.4259], ["C", 0.8333, 0.6667, 0.4259], ["C", 0.8333, 0.1667, 0.4259], ["Si", 1.0, 0.5, 0.384], ["Si", 0.1667, 0.8333, 0.384], ["Si", 0.0, 0.0, 0.384], ["Si", 0.1667, 0.3333, 0.384], ["Si", 0.3333, 0.6667, 0.384], ["Si", 0.3333, 0.1667, 0.384], ["Si", 0.5, 0.5, 0.384], ["Si", 0.6667, 0.8333, 0.384], ["Si", 0.5, 1.0, 0.384], ["Si", 0.6667, 0.3333, 0.384], ["Si", 0.8333, 0.6667, 0.384], ["Si", 0.8333, 0.1667, 0.384], ["C", 0.1667, 0.6667, 0.37], ["C", 0.3333, 0.0, 0.37], ["C", 0.1667, 0.1667, 0.37], ["C", 0.3333, 0.5, 0.37], ["C", 0.5, 0.8333, 0.37], ["C", 0.5, 0.3333, 0.37], ["C", 0.6667, 0.6667, 0.37], ["C", 0.8333, 0.0, 0.37], ["C", 0.6667, 0.1667, 0.37], ["C", 0.8333, 0.5, 0.37], ["C", 0.0, 0.8333, 0.37], ["C", 0.0, 0.3333, 0.37], ["H", 0.1667, 0.6667, 0.3463], ["H", 0.3333, 0.0, 0.3463], ["H", 0.1667, 0.1667, 0.3463], ["H", 0.3333, 0.5, 0.3463], ["H", 0.5, 0.8333, 0.3463], ["H", 0.5, 0.3333, 0.3463], ["H", 0.6667, 0.6667, 0.3463], ["H", 0.8333, 0.0, 0.3463], ["H", 0.6667, 0.1667, 0.3463], ["H", 0.8333, 0.5, 0.3463], ["H", 0.0, 0.8333, 0.3463], ["H", 0.0, 0.3333, 0.3463], ["Si", 0.0042, 0.5071, 0.9998], ["Si", 0.1672, 0.8318, 0.0015], ["Si", 0.9951, 0.9974, 0.0005], ["Si", 0.1702, 0.335, 0.9992], ["Si", 0.3336, 0.6647, 0.9998], ["Si", 0.3265, 0.1601, 0.9971], ["Si", 0.4966, 0.4962, 0.9989], ["Si", 0.6647, 0.8321, 0.0085], ["Si", 0.4988, 0.0017, 0.9975], ["Si", 0.6693, 0.3363, 0.9966], ["Si", 0.8409, 0.6693, 0.9989], ["Si", 0.8312, 0.1673, 0.9993], ["C", 0.1694, 0.6674, 0.015], ["C", 0.3337, 0.9998, 0.0135], ["C", 0.1641, 0.1649, 0.0135], ["C", 0.3345, 0.4998, 0.0145], ["C", 0.4988, 0.8349, 0.014], ["C", 0.4981, 0.3295, 0.0118], ["C", 0.6689, 0.6652, 0.0129], ["C", 0.8309, 0.0012, 0.0151], ["C", 0.6656, 0.1679, 0.0126], ["C", 0.834, 0.5013, 0.0136], ["C", 0.0007, 0.8341, 0.0145], ["C", 0.0003, 0.3348, 0.0126], ["Si", 0.1668, 0.6663, 0.056], ["Si", 0.3339, 0.0009, 0.0552], ["Si", 0.1671, 0.1666, 0.0552], ["Si", 0.333, 0.4992, 0.0557], ["Si", 0.4991, 0.8341, 0.0564], ["Si", 0.4991, 0.3317, 0.0544], ["Si", 0.6671, 0.6653, 0.0561], ["Si", 0.8335, 0.0012, 0.0569], ["Si", 0.6662, 0.1676, 0.0548], ["Si", 0.8333, 0.4999, 0.0552], ["Si", 0.0004, 0.8333, 0.0559], ["Si", 0.0, 0.334, 0.055], ["C", 0.1667, 0.5, 0.0696], ["C", 0.3333, 0.8333, 0.0696], ["C", 0.1667, 1.0, 0.0696], ["C", 0.3333, 0.3333, 0.0696], ["C", 0.5, 0.6667, 0.0696], ["C", 0.5, 0.1667, 0.0696], ["C", 0.6667, 0.5, 0.0696], ["C", 0.8333, 0.8333, 0.0696], ["C", 0.6667, 1.0, 0.0696], ["C", 0.8333, 0.3333, 0.0696], ["C", 0.0, 0.6667, 0.0696], ["C", 0.0, 0.1667, 0.0696], ["Si", 0.1667, 0.5, 0.1116], ["Si", 0.3333, 0.8333, 0.1116], ["Si", 0.1667, 1.0, 0.1116], ["Si", 0.3333, 0.3333, 0.1116], ["Si", 0.5, 0.6667, 0.1116], ["Si", 0.5, 0.1667, 0.1116], ["Si", 0.6667, 0.5, 0.1116], ["Si", 0.8333, 0.8333, 0.1116], ["Si", 0.6667, 1.0, 0.1116], ["Si", 0.8333, 0.3333, 0.1116], ["Si", 0.0, 0.6667, 0.1116], ["Si", 0.0, 0.1667, 0.1116], ["C", 0.1667, 0.6667, 0.1255], ["C", 0.3333, 0.0, 0.1255], ["C", 0.1667, 0.1667, 0.1255], ["C", 0.3333, 0.5, 0.1255], ["C", 0.5, 0.8333, 0.1255], ["C", 0.5, 0.3333, 0.1255], ["C", 0.6667, 0.6667, 0.1255], ["C", 0.8333, 0.0, 0.1255], ["C", 0.6667, 0.1667, 0.1255], ["C", 0.8333, 0.5, 0.1255], ["C", 0.0, 0.8333, 0.1255], ["C", 0.0, 0.3333, 0.1255], ["Si", 0.1667, 0.6667, 0.1673], ["Si", 0.3333, 0.0, 0.1673], ["Si", 0.1667, 0.1667, 0.1673], ["Si", 0.3333, 0.5, 0.1673], ["Si", 0.5, 0.8333, 0.1673], ["Si", 0.5, 0.3333, 0.1673], ["Si", 0.6667, 0.6667, 0.1673], ["Si", 0.8333, 0.0, 0.1673], ["Si", 0.6667, 0.1667, 0.1673], ["Si", 0.8333, 0.5, 0.1673], ["Si", 0.0, 0.8333, 0.1673], ["Si", 0.0, 0.3333, 0.1673], ["C", 1.0, 0.5, 0.1812], ["C", 0.1667, 0.8333, 0.1812], ["C", 0.0, 0.0, 0.1812], ["C", 0.1667, 0.3333, 0.1812], ["C", 0.3333, 0.6667, 0.1812], ["C", 0.3333, 0.1667, 0.1812], ["C", 0.5, 0.5, 0.1812], ["C", 0.6667, 0.8333, 0.1812], ["C", 0.5, 1.0, 0.1812], ["C", 0.6667, 0.3333, 0.1812], ["C", 0.8333, 0.6667, 0.1812], ["C", 0.8333, 0.1667, 0.1812], ["Si", 1.0, 0.5, 0.2231], ["Si", 0.1667, 0.8333, 0.2231], ["Si", 0.0, 0.0, 0.2231], ["Si", 0.1667, 0.3333, 0.2231], ["Si", 0.3333, 0.6667, 0.2231], ["Si", 0.3333, 0.1667, 0.2231], ["Si", 0.5, 0.5, 0.2231], ["Si", 0.6667, 0.8333, 0.2231], ["Si", 0.5, 1.0, 0.2231], ["Si", 0.6667, 0.3333, 0.2231], ["Si", 0.8333, 0.6667, 0.2231], ["Si", 0.8333, 0.1667, 0.2231], ["C", 0.1667, 0.6667, 0.2371], ["C", 0.3333, 0.0, 0.2371], ["C", 0.1667, 0.1667, 0.2371], ["C", 0.3333, 0.5, 0.2371], ["C", 0.5, 0.8333, 0.2371], ["C", 0.5, 0.3333, 0.2371], ["C", 0.6667, 0.6667, 0.2371], ["C", 0.8333, 0.0, 0.2371], ["C", 0.6667, 0.1667, 0.2371], ["C", 0.8333, 0.5, 0.2371], ["C", 0.0, 0.8333, 0.2371], ["C", 0.0, 0.3333, 0.2371], ["H", 0.1667, 0.6667, 0.2608], ["H", 0.3333, 0.0, 0.2608], ["H", 0.1667, 0.1667, 0.2608], ["H", 0.3333, 0.5, 0.2608], ["H", 0.5, 0.8333, 0.2608], ["H", 0.5, 0.3333, 0.2608], ["H", 0.6667, 0.6667, 0.2608], ["H", 0.8333, 0.0, 0.2608], ["H", 0.6667, 0.1667, 0.2608], ["H", 0.8333, 0.5, 0.2608], ["H", 0.0, 0.8333, 0.2608], ["H", 0.0, 0.3333, 0.2608], ["Y", 0.7349, 0.938, 0.9365], ["Y", 0.8598, 0.53, 0.8657], ["O", 0.668, 0.3332, 0.6446], ["O", 0.8587, 0.1169, 0.7017], ["Y", 0.8758, 0.3455, 0.9337], ["O", 0.4871, 0.4969, 0.6432], ["O", 0.7461, 0.6491, 0.8808], ["O", 0.0777, 0.3391, 0.9121], ["Y", 0.317, 0.9721, 0.9297], ["Y", 0.5427, 0.3957, 0.6763], ["Y", 0.5975, 0.7367, 0.8725], ["O", 0.4556, 0.2741, 0.8462], ["Y", 0.3743, 0.4038, 0.8239], ["Ge", 0.0736, 0.1026, 0.7983], ["Ge", 0.7882, 0.4597, 0.739], ["O", 0.9734, 0.7436, 0.8435], ["O", 0.3518, 0.6292, 0.7093], ["O", 0.0613, 0.8574, 0.9167], ["Y", 0.8227, 0.2865, 0.6744], ["O", 0.458, 0.3886, 0.907], ["O", 0.1629, 0.8712, 0.7428], ["O", 0.4901, 0.992, 0.9619], ["O", 0.8571, 0.8768, 0.7361], ["O", 0.9545, 0.1826, 0.8567], ["Ge", 0.5308, 0.6788, 0.7167], ["O", 0.6026, 0.7112, 0.9236], ["O", 0.0757, 0.5103, 0.8654], ["O", 0.743, 0.4655, 0.8241], ["O", 0.2673, 0.8201, 0.8555], ["O", 0.8923, 0.5513, 0.916], ["O", 0.013, 0.5286, 0.9637], ["O", 0.8836, 0.031, 0.7971], ["Y", 0.3522, 0.5335, 0.9315], ["O", 0.9936, 0.4977, 0.6459], ["O", 0.5508, 0.6161, 0.8293], ["O", 0.7798, 0.9097, 0.8467], ["O", 0.8365, 0.1584, 0.6416], ["O", 0.6898, 0.3507, 0.9608], ["O", 0.1946, 0.7145, 0.9165], ["Ge", 0.5168, 0.4546, 0.7542], ["O", 0.3988, 0.0574, 0.7893], ["Y", 0.6248, 0.2516, 0.8051], ["Ge", 0.8102, 0.0797, 0.8308], ["Ge", 0.445, 0.9309, 0.7741], ["O", 0.6173, 0.8668, 0.7103], ["O", 0.02, 0.4061, 0.704], ["O", 0.7692, 0.2939, 0.8893], ["Y", 0.2042, 0.5182, 0.6717], ["O", 0.5048, 0.011, 0.6446], ["O", 0.3446, 0.6983, 0.6436], ["O", 0.3653, 0.6411, 0.8864], ["Y", 0.1098, 0.1445, 0.9336], ["O", 0.5017, 0.5007, 0.9635], ["O", 0.9613, 0.2287, 0.7526], ["Ge", 0.0259, 0.7, 0.9377], ["O", 0.9106, 0.0121, 0.9083], ["O", 0.6201, 0.9867, 0.7852], ["O", 0.2949, 0.7687, 0.7844], ["Y", 0.7696, 0.673, 0.8128], ["O", 0.4741, 0.1246, 0.8938], ["Ge", 0.1777, 0.0064, 0.6648], ["Y", 0.4053, 0.8804, 0.683], ["O", 0.6466, 0.0925, 0.8425], ["O", 0.249, 0.363, 0.8634], ["O", 0.3167, 0.1669, 0.6438], ["O", 0.1392, 0.2956, 0.8007], ["O", 0.0287, 0.8967, 0.6899], ["O", 0.8365, 0.6769, 0.6447], ["Y", 0.6731, 0.545, 0.9279], ["O", 0.8517, 0.2527, 0.8097], ["O", 0.165, 0.3437, 0.6432], ["O", 0.1611, 0.822, 0.9654], ["O", 0.4979, 0.6097, 0.7545], ["O", 0.6739, 0.842, 0.6435], ["O", 0.2988, 0.1326, 0.9613], ["Y", 0.763, 0.0147, 0.7477], ["O", 0.8267, 0.1568, 0.9632], ["O", 0.9504, 0.6195, 0.732], ["O", 0.0198, 0.0127, 0.6436], ["Ge", 0.0008, 0.3327, 0.7851], ["O", 0.0646, 0.5082, 0.7774], ["Y", 0.8205, 0.9009, 0.6791], ["O", 0.7421, 0.4175, 0.7008], ["Ge", 0.229, 0.6812, 0.8796], ["O", 0.6184, 0.9703, 0.8993], ["O", 0.3442, 0.6673, 0.9648], ["O", 0.9608, 0.9886, 0.9657], ["Ge", 0.6295, 0.1182, 0.8811], ["O", 0.1828, 0.7107, 0.692], ["Ge", 0.3966, 0.2417, 0.8827], ["Y", 0.3368, 0.1025, 0.7399], ["O", 0.4429, 0.9592, 0.7353], ["O", 0.1681, 0.8532, 0.644], ["Ge", 0.0853, 0.3451, 0.873], ["O", 0.9688, 0.7984, 0.7867], ["O", 0.4453, 0.3331, 0.7836], ["O", 0.1341, 0.0433, 0.8278], ["O", 0.4476, 0.3391, 0.7235], ["Ge", 0.0037, 0.8709, 0.7509], ["Y", 0.1749, 0.6619, 0.7407], ["Y", 0.9712, 0.6663, 0.6804], ["O", 0.1239, 0.0706, 0.7631], ["Ge", 0.0476, 0.2515, 0.7144], ["O", 0.2232, 0.1084, 0.8948], ["Y", 0.1736, 0.8538, 0.8149], ["Y", 0.99, 0.9247, 0.874], ["O", 0.7204, 0.2978, 0.7585], ["O", 0.706, 0.5434, 0.7605], ["O", 0.1848, 0.3401, 0.9635], ["O", 0.3205, 0.0501, 0.6918], ["O", 0.6339, 0.6224, 0.6975], ["O", 0.8559, 0.6766, 0.9627]]}, "structure_after_r2scan": {"lattice_angstrom": [[9.228, 5.328, 0.0], [-9.228, 5.328, 0.0], [0.0, 0.0, 45.141]], "sites_fractional": [["Si", 0.9995, 0.5016, 0.6086], ["Si", 0.1691, 0.8372, 0.6074], ["Si", 0.0046, 0.0045, 0.6081], ["Si", 0.1689, 0.336, 0.6074], ["Si", 0.3383, 0.6739, 0.6086], ["Si", 0.3319, 0.1687, 0.6082], ["Si", 0.4988, 0.5021, 0.6083], ["Si", 0.6696, 0.8376, 0.6087], ["Si", 0.5069, 0.0055, 0.6103], ["Si", 0.6671, 0.3339, 0.6086], ["Si", 0.8332, 0.6708, 0.6095], ["Si", 0.8388, 0.1695, 0.6064], ["C", 0.1661, 0.668, 0.5939], ["C", 0.3359, 0.0018, 0.5939], ["C", 0.1668, 0.1676, 0.5926], ["C", 0.3332, 0.5036, 0.5931], ["C", 0.5018, 0.8367, 0.5936], ["C", 0.499, 0.3323, 0.5937], ["C", 0.6654, 0.6665, 0.5936], ["C", 0.8357, 0.9995, 0.593], ["C", 0.6676, 0.1677, 0.5933], ["C", 0.8316, 0.5011, 0.5942], ["C", 0.9996, 0.8338, 0.5935], ["C", 0.0009, 0.3368, 0.5925], ["Si", 0.167, 0.667, 0.552], ["Si", 0.3349, 0.0011, 0.552], ["Si", 0.1671, 0.1672, 0.5514], ["Si", 0.334, 0.5015, 0.5517], ["Si", 0.501, 0.8347, 0.552], ["Si", 0.5001, 0.3335, 0.552], ["Si", 0.6671, 0.6674, 0.552], ["Si", 0.8344, 0.0001, 0.5517], ["Si", 0.6668, 0.1671, 0.5519], ["Si", 0.8336, 0.5008, 0.5522], ["Si", 0.0001, 0.8337, 0.5519], ["Si", 0.0011, 0.3349, 0.5514], ["C", 0.1667, 0.5, 0.5375], ["C", 0.3333, 0.8333, 0.5375], ["C", 0.1667, 1.0, 0.5375], ["C", 0.3333, 0.3333, 0.5375], ["C", 0.5, 0.6667, 0.5375], ["C", 0.5, 0.1667, 0.5375], ["C", 0.6667, 0.5, 0.5375], ["C", 0.8333, 0.8333, 0.5375], ["C", 0.6667, 1.0, 0.5375], ["C", 0.8333, 0.3333, 0.5375], ["C", 0.0, 0.6667, 0.5375], ["C", 0.0, 0.1667, 0.5375], ["Si", 0.1667, 0.5, 0.4955], ["Si", 0.3333, 0.8333, 0.4955], ["Si", 0.1667, 1.0, 0.4955], ["Si", 0.3333, 0.3333, 0.4955], ["Si", 0.5, 0.6667, 0.4955], ["Si", 0.5, 0.1667, 0.4955], ["Si", 0.6667, 0.5, 0.4955], ["Si", 0.8333, 0.8333, 0.4955], ["Si", 0.6667, 1.0, 0.4955], ["Si", 0.8333, 0.3333, 0.4955], ["Si", 0.0, 0.6667, 0.4955], ["Si", 0.0, 0.1667, 0.4955], ["C", 0.1667, 0.6667, 0.4816], ["C", 0.3333, 0.0, 0.4816], ["C", 0.1667, 0.1667, 0.4816], ["C", 0.3333, 0.5, 0.4816], ["C", 0.5, 0.8333, 0.4816], ["C", 0.5, 0.3333, 0.4816], ["C", 0.6667, 0.6667, 0.4816], ["C", 0.8333, 0.0, 0.4816], ["C", 0.6667, 0.1667, 0.4816], ["C", 0.8333, 0.5, 0.4816], ["C", 0.0, 0.8333, 0.4816], ["C", 0.0, 0.3333, 0.4816], ["Si", 0.1667, 0.6667, 0.4397], ["Si", 0.3333, 0.0, 0.4397], ["Si", 0.1667, 0.1667, 0.4397], ["Si", 0.3333, 0.5, 0.4397], ["Si", 0.5, 0.8333, 0.4397], ["Si", 0.5, 0.3333, 0.4397], ["Si", 0.6667, 0.6667, 0.4397], ["Si", 0.8333, 0.0, 0.4397], ["Si", 0.6667, 0.1667, 0.4397], ["Si", 0.8333, 0.5, 0.4397], ["Si", 0.0, 0.8333, 0.4397], ["Si", 0.0, 0.3333, 0.4397], ["C", 1.0, 0.5, 0.4259], ["C", 0.1667, 0.8333, 0.4259], ["C", 0.0, 0.0, 0.4259], ["C", 0.1667, 0.3333, 0.4259], ["C", 0.3333, 0.6667, 0.4259], ["C", 0.3333, 0.1667, 0.4259], ["C", 0.5, 0.5, 0.4259], ["C", 0.6667, 0.8333, 0.4259], ["C", 0.5, 1.0, 0.4259], ["C", 0.6667, 0.3333, 0.4259], ["C", 0.8333, 0.6667, 0.4259], ["C", 0.8333, 0.1667, 0.4259], ["Si", 1.0, 0.5, 0.384], ["Si", 0.1667, 0.8333, 0.384], ["Si", 0.0, 0.0, 0.384], ["Si", 0.1667, 0.3333, 0.384], ["Si", 0.3333, 0.6667, 0.384], ["Si", 0.3333, 0.1667, 0.384], ["Si", 0.5, 0.5, 0.384], ["Si", 0.6667, 0.8333, 0.384], ["Si", 0.5, 1.0, 0.384], ["Si", 0.6667, 0.3333, 0.384], ["Si", 0.8333, 0.6667, 0.384], ["Si", 0.8333, 0.1667, 0.384], ["C", 0.1667, 0.6667, 0.37], ["C", 0.3333, 0.0, 0.37], ["C", 0.1667, 0.1667, 0.37], ["C", 0.3333, 0.5, 0.37], ["C", 0.5, 0.8333, 0.37], ["C", 0.5, 0.3333, 0.37], ["C", 0.6667, 0.6667, 0.37], ["C", 0.8333, 0.0, 0.37], ["C", 0.6667, 0.1667, 0.37], ["C", 0.8333, 0.5, 0.37], ["C", 0.0, 0.8333, 0.37], ["C", 0.0, 0.3333, 0.37], ["H", 0.1667, 0.6667, 0.3463], ["H", 0.3333, 0.0, 0.3463], ["H", 0.1667, 0.1667, 0.3463], ["H", 0.3333, 0.5, 0.3463], ["H", 0.5, 0.8333, 0.3463], ["H", 0.5, 0.3333, 0.3463], ["H", 0.6667, 0.6667, 0.3463], ["H", 0.8333, 0.0, 0.3463], ["H", 0.6667, 0.1667, 0.3463], ["H", 0.8333, 0.5, 0.3463], ["H", 0.0, 0.8333, 0.3463], ["H", 0.0, 0.3333, 0.3463], ["Si", 0.0025, 0.5038, 0.9998], ["Si", 0.1658, 0.829, 0.0014], ["Si", 0.9948, 0.9952, 0.0004], ["Si", 0.169, 0.3329, 0.9991], ["Si", 0.3333, 0.6637, 0.0001], ["Si", 0.3254, 0.1576, 0.9971], ["Si", 0.4956, 0.4937, 0.999], ["Si", 0.6636, 0.8296, 0.0092], ["Si", 0.4978, 0.9999, 0.9976], ["Si", 0.6685, 0.3339, 0.9968], ["Si", 0.8397, 0.6669, 0.999], ["Si", 0.8294, 0.164, 0.9992], ["C", 0.168, 0.6647, 0.0149], ["C", 0.3321, 0.9974, 0.0135], ["C", 0.1634, 0.1634, 0.0133], ["C", 0.3335, 0.4978, 0.0144], ["C", 0.4984, 0.8334, 0.0141], ["C", 0.497, 0.3271, 0.0118], ["C", 0.6675, 0.6628, 0.0128], ["C", 0.8303, 0.9987, 0.015], ["C", 0.6647, 0.1658, 0.0127], ["C", 0.833, 0.4992, 0.0136], ["C", 0.9998, 0.8321, 0.0144], ["C", 0.999, 0.332, 0.0123], ["Si", 0.1666, 0.6657, 0.0559], ["Si", 0.3336, 0.0006, 0.0551], ["Si", 0.167, 0.1662, 0.0551], ["Si", 0.3327, 0.4988, 0.0556], ["Si", 0.4991, 0.834, 0.0565], ["Si", 0.4987, 0.3311, 0.0543], ["Si", 0.667, 0.6651, 0.0562], ["Si", 0.8333, 0.0008, 0.0569], ["Si", 0.666, 0.1673, 0.0547], ["Si", 0.8334, 0.4997, 0.0552], ["Si", 0.0005, 0.8331, 0.0558], ["Si", 0.9997, 0.3336, 0.0549], ["C", 0.1667, 0.5, 0.0696], ["C", 0.3333, 0.8333, 0.0696], ["C", 0.1667, 1.0, 0.0696], ["C", 0.3333, 0.3333, 0.0696], ["C", 0.5, 0.6667, 0.0696], ["C", 0.5, 0.1667, 0.0696], ["C", 0.6667, 0.5, 0.0696], ["C", 0.8333, 0.8333, 0.0696], ["C", 0.6667, 1.0, 0.0696], ["C", 0.8333, 0.3333, 0.0696], ["C", 0.0, 0.6667, 0.0696], ["C", 0.0, 0.1667, 0.0696], ["Si", 0.1667, 0.5, 0.1116], ["Si", 0.3333, 0.8333, 0.1116], ["Si", 0.1667, 1.0, 0.1116], ["Si", 0.3333, 0.3333, 0.1116], ["Si", 0.5, 0.6667, 0.1116], ["Si", 0.5, 0.1667, 0.1116], ["Si", 0.6667, 0.5, 0.1116], ["Si", 0.8333, 0.8333, 0.1116], ["Si", 0.6667, 1.0, 0.1116], ["Si", 0.8333, 0.3333, 0.1116], ["Si", 0.0, 0.6667, 0.1116], ["Si", 0.0, 0.1667, 0.1116], ["C", 0.1667, 0.6667, 0.1255], ["C", 0.3333, 0.0, 0.1255], ["C", 0.1667, 0.1667, 0.1255], ["C", 0.3333, 0.5, 0.1255], ["C", 0.5, 0.8333, 0.1255], ["C", 0.5, 0.3333, 0.1255], ["C", 0.6667, 0.6667, 0.1255], ["C", 0.8333, 0.0, 0.1255], ["C", 0.6667, 0.1667, 0.1255], ["C", 0.8333, 0.5, 0.1255], ["C", 0.0, 0.8333, 0.1255], ["C", 0.0, 0.3333, 0.1255], ["Si", 0.1667, 0.6667, 0.1673], ["Si", 0.3333, 0.0, 0.1673], ["Si", 0.1667, 0.1667, 0.1673], ["Si", 0.3333, 0.5, 0.1673], ["Si", 0.5, 0.8333, 0.1673], ["Si", 0.5, 0.3333, 0.1673], ["Si", 0.6667, 0.6667, 0.1673], ["Si", 0.8333, 0.0, 0.1673], ["Si", 0.6667, 0.1667, 0.1673], ["Si", 0.8333, 0.5, 0.1673], ["Si", 0.0, 0.8333, 0.1673], ["Si", 0.0, 0.3333, 0.1673], ["C", 1.0, 0.5, 0.1812], ["C", 0.1667, 0.8333, 0.1812], ["C", 0.0, 0.0, 0.1812], ["C", 0.1667, 0.3333, 0.1812], ["C", 0.3333, 0.6667, 0.1812], ["C", 0.3333, 0.1667, 0.1812], ["C", 0.5, 0.5, 0.1812], ["C", 0.6667, 0.8333, 0.1812], ["C", 0.5, 1.0, 0.1812], ["C", 0.6667, 0.3333, 0.1812], ["C", 0.8333, 0.6667, 0.1812], ["C", 0.8333, 0.1667, 0.1812], ["Si", 1.0, 0.5, 0.2231], ["Si", 0.1667, 0.8333, 0.2231], ["Si", 0.0, 0.0, 0.2231], ["Si", 0.1667, 0.3333, 0.2231], ["Si", 0.3333, 0.6667, 0.2231], ["Si", 0.3333, 0.1667, 0.2231], ["Si", 0.5, 0.5, 0.2231], ["Si", 0.6667, 0.8333, 0.2231], ["Si", 0.5, 1.0, 0.2231], ["Si", 0.6667, 0.3333, 0.2231], ["Si", 0.8333, 0.6667, 0.2231], ["Si", 0.8333, 0.1667, 0.2231], ["C", 0.1667, 0.6667, 0.2371], ["C", 0.3333, 0.0, 0.2371], ["C", 0.1667, 0.1667, 0.2371], ["C", 0.3333, 0.5, 0.2371], ["C", 0.5, 0.8333, 0.2371], ["C", 0.5, 0.3333, 0.2371], ["C", 0.6667, 0.6667, 0.2371], ["C", 0.8333, 0.0, 0.2371], ["C", 0.6667, 0.1667, 0.2371], ["C", 0.8333, 0.5, 0.2371], ["C", 0.0, 0.8333, 0.2371], ["C", 0.0, 0.3333, 0.2371], ["H", 0.1667, 0.6667, 0.2608], ["H", 0.3333, 0.0, 0.2608], ["H", 0.1667, 0.1667, 0.2608], ["H", 0.3333, 0.5, 0.2608], ["H", 0.5, 0.8333, 0.2608], ["H", 0.5, 0.3333, 0.2608], ["H", 0.6667, 0.6667, 0.2608], ["H", 0.8333, 0.0, 0.2608], ["H", 0.6667, 0.1667, 0.2608], ["H", 0.8333, 0.5, 0.2608], ["H", 0.0, 0.8333, 0.2608], ["H", 0.0, 0.3333, 0.2608], ["Y", 0.7385, 0.9296, 0.9363], ["Y", 0.8535, 0.5159, 0.8661], ["O", 0.6614, 0.325, 0.6446], ["O", 0.8364, 0.0775, 0.7008], ["Y", 0.8694, 0.3353, 0.9338], ["O", 0.486, 0.488, 0.6432], ["O", 0.7469, 0.6443, 0.8802], ["O", 0.0672, 0.3245, 0.9116], ["Y", 0.3129, 0.9633, 0.9305], ["Y", 0.5199, 0.3681, 0.6763], ["Y", 0.5919, 0.7247, 0.8727], ["O", 0.4473, 0.2561, 0.8456], ["Y", 0.3666, 0.3893, 0.8241], ["Ge", 0.0681, 0.0827, 0.7983], ["Ge", 0.7722, 0.4355, 0.7387], ["O", 0.9704, 0.7276, 0.844], ["O", 0.3308, 0.5981, 0.7094], ["O", 0.058, 0.8423, 0.9165], ["Y", 0.7767, 0.2356, 0.6765], ["O", 0.4615, 0.3775, 0.9056], ["O", 0.1545, 0.8488, 0.7422], ["O", 0.4876, 0.9898, 0.9621], ["O", 0.8481, 0.846, 0.7358], ["O", 0.9414, 0.1713, 0.8555], ["Ge", 0.5094, 0.6479, 0.7173], ["O", 0.6004, 0.7027, 0.9235], ["O", 0.0684, 0.4967, 0.8655], ["O", 0.7354, 0.453, 0.8246], ["O", 0.2625, 0.8044, 0.856], ["O", 0.8858, 0.5398, 0.9161], ["O", 0.0096, 0.5216, 0.9635], ["O", 0.8782, 0.0084, 0.7965], ["Y", 0.3505, 0.5328, 0.9326], ["O", 0.9954, 0.5008, 0.6447], ["O", 0.5428, 0.5996, 0.8302], ["O", 0.7741, 0.8927, 0.8461], ["O", 0.8475, 0.1691, 0.6413], ["O", 0.6878, 0.3464, 0.961], ["O", 0.1887, 0.6963, 0.9173], ["Ge", 0.5033, 0.4289, 0.7548], ["O", 0.3984, 0.0356, 0.7891], ["Y", 0.6145, 0.2401, 0.8058], ["Ge", 0.8009, 0.0602, 0.8297], ["Ge", 0.4383, 0.9039, 0.7745], ["O", 0.6015, 0.8352, 0.7112], ["O", 0.9874, 0.3682, 0.7001], ["O", 0.7635, 0.2805, 0.8891], ["Y", 0.1821, 0.4969, 0.6716], ["O", 0.514, 0.009, 0.6462], ["O", 0.3373, 0.6851, 0.6443], ["O", 0.3597, 0.6264, 0.8866], ["Y", 0.1112, 0.1423, 0.9333], ["O", 0.4995, 0.4962, 0.9635], ["O", 0.9475, 0.2017, 0.7503], ["Ge", 0.0224, 0.6869, 0.9382], ["O", 0.9122, 0.0033, 0.9078], ["O", 0.6065, 0.9361, 0.7849], ["O", 0.2826, 0.7454, 0.7847], ["Y", 0.766, 0.6662, 0.8155], ["O", 0.4704, 0.107, 0.8933], ["Ge", 0.1697, 0.9909, 0.6656], ["Y", 0.3921, 0.8597, 0.6833], ["O", 0.6385, 0.0753, 0.842], ["O", 0.2361, 0.3453, 0.8623], ["O", 0.3157, 0.1592, 0.6445], ["O", 0.1305, 0.2744, 0.799], ["O", 0.0211, 0.872, 0.6897], ["O", 0.8324, 0.6751, 0.6453], ["Y", 0.669, 0.5353, 0.9283], ["O", 0.835, 0.223, 0.8065], ["O", 0.1669, 0.3351, 0.6424], ["O", 0.1579, 0.8144, 0.9654], ["O", 0.4773, 0.5796, 0.7547], ["O", 0.6717, 0.8394, 0.6438], ["O", 0.2963, 0.1278, 0.9613], ["Y", 0.7539, 0.9811, 0.7481], ["O", 0.8229, 0.1489, 0.963], ["O", 0.9381, 0.5908, 0.7314], ["O", 0.019, 0.0038, 0.6444], ["Ge", 0.9888, 0.305, 0.7831], ["O", 0.0514, 0.4809, 0.776], ["Y", 0.8027, 0.8564, 0.6807], ["O", 0.7219, 0.3926, 0.7005], ["Ge", 0.2222, 0.6654, 0.8802], ["O", 0.6196, 0.9575, 0.8989], ["O", 0.3462, 0.6692, 0.965], ["O", 0.9621, 0.987, 0.9655], ["Ge", 0.6272, 0.1033, 0.8807], ["O", 0.1712, 0.691, 0.6924], ["Ge", 0.3963, 0.2261, 0.8825], ["Y", 0.3308, 0.0795, 0.7411], ["O", 0.4324, 0.933, 0.7354], ["O", 0.1713, 0.8465, 0.6439], ["Ge", 0.0742, 0.3291, 0.8726], ["O", 0.9613, 0.7725, 0.787], ["O", 0.4352, 0.3086, 0.7843], ["O", 0.1281, 0.024, 0.8278], ["O", 0.432, 0.3145, 0.7239], ["Ge", 0.9962, 0.847, 0.7516], ["Y", 0.1646, 0.6422, 0.7417], ["Y", 0.9578, 0.6375, 0.6805], ["O", 0.116, 0.0458, 0.7632], ["Ge", 0.0245, 0.221, 0.7115], ["O", 0.2229, 0.0964, 0.8956], ["Y", 0.1684, 0.8353, 0.8157], ["Y", 0.9864, 0.9062, 0.8748], ["O", 0.6992, 0.2727, 0.7579], ["O", 0.6927, 0.5225, 0.7594], ["O", 0.1834, 0.3376, 0.9632], ["O", 0.3156, 0.0344, 0.6919], ["O", 0.6154, 0.5966, 0.6972], ["O", 0.8531, 0.6713, 0.9626]]}, "definitions": "The barrier for holes is the channel's valence edge less the insulator's, and that for electrons is the insulator's conduction edge less the channel's. By our own rule, the glass's valence edge passes over one filled level for every 20 anions, which in oxides usually puts it 0.2 to 0.7 eV under the highest, and with nitrogen can put it further. Its conduction edge passes over up to as many empty levels that are spread over fewer than ten atoms.", "notes_on_the_results": {"why_null": "Most of this design's stacks have no gap, so charge can cross their interfaces and pin the line-up. The mean barriers are left null, as are those of each stack with no gap."}, "run_times": ["r²SCAN and HSE06 on the channel's crystal (8 atoms): 8 s on 16 vCPUs (Intel Xeon).", "melt, quench and vibrations of the glass with PET-MAD, 6 runs (108 atoms): 858 to 2,234 s each on 4 vCPUs (AMD EPYC, Intel Xeon).", "r²SCAN relaxation of the glass in the DFT code, 6 runs (108 atoms): 226 to 385 s each on 16 vCPUs (AMD EPYC, Intel Xeon).", "levels of the glass in the DFT code, once with HSE06 and twice with dielectric-dependent PBE0, 6 runs (108 atoms): 315 to 548 s each on 16 vCPUs (AMD EPYC).", "melt and quench of the insulator on the channel with PET-MAD, 10 runs (280 atoms): 700 to 2,148 s each on 16 vCPUs (AMD EPYC, Intel Xeon).", "r²SCAN relaxation of the stack in the DFT code, 10 runs (376 atoms): 176 to 709 s each on 16 vCPUs (AMD EPYC, Intel Xeon)."]}